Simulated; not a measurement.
{"formula": "Li4Nd3Ge4", "space_group": "Immm", "property": "surface energy and work function", "of": {"face": "(0 0 1)", "terminations": ["half a plane of Nd, with 2 Li at 0.59 Å beneath it as cut", "half a plane of Nd, with NdGe2 at 1.94 Å beneath it as cut"]}, "method": {"name": "r²SCAN on a slab", "program": "our DFT code", "known_error": "In our r²SCAN tests, work functions were 0.2 eV too low on average and up to 0.7 (37 faces of 16 crystals), and five elements' mean surface energies within 21% of measurement; compounds' are untested."}, "notes": ["The surface stress is rough: in our test on one face of a metal, it went from 0.8 to 1.9 N/m with the mesh and the thickness.", "The cut leaves half of one plane on each side, and a face that ends in a whole plane can have very different values.", "The cut breaks 13.2 Nd–Ge (3.14 to 3.20 Å), 9.9 Li–Nd (3.12 to 3.18 Å), 6.6 Li–Ge (2.67 Å) and 1.7 Nd–Nd (3.88 Å) bonds per nm², for the two new faces together.", "The slab's two sides differ, so its energy and stress are their means, and any pair of numbers is in the order of the terminations.", "The slab is bare and stoichiometric. A learned potential (PET-OMat) chose its cut and starting positions, from which r²SCAN relaxed it, with its middle held. A reconstruction may have been missed, and no other thickness was tried.", "The remaining notes are on the crystal's structure and ground state.", "Nd is calculated as trivalent, with its 4f electrons held in the core, so their moment and levels are left out. Its PAW file is pslibrary's, regenerated with an added f projector that was set by agreement with VASP."], "structure": {"cell": {"a": 4.426, "b": 6.837, "c": 14.737}, "sites": [["Li", "8l", 0, 0.3097, 0.3285], ["Nd", "2a", 0, 0, 0], ["Nd", "4j", 0.5, 0, 0.3684], ["Ge", "4h", 0, 0.1839, 0.5], ["Ge", "4i", 0, 0, 0.2132]], "relaxed_in": "r²SCAN", "starting_structure": "a measured one from the Crystallography Open Database", "slab": {"atoms": 44, "thickness_A": 14.7, "surface_cell": {"a": 6.84, "b": 8.85, "gamma": 90.0}}}, "values": {"mean_surface_energy_J_per_m2": 1.13, "work_function_eV": [2.89, 2.57], "mean_tensile_surface_stress_averaged_over_directions_N_per_m": 0.5, "outer_atoms_move_out_from_slab_middle_A": [{"Nd": -0.33}, {"Nd": -0.32}]}, "ground_state": {"method": "r²SCAN", "program": "our DFT code", "energy_above_hull_meV_per_atom": 0, "magnetic_order_without_4f_moments": "none"}, "notes_on_the_results": {"notes": ["Another cut of this face gives 1.2 J/m², as the mean of its two sides."]}, "run_times": {"this_property": ["The learned potential PET-OMat, first guess at the structure, which DFT may not use (11 atoms): 10 s on 4 vCPUs (AMD EPYC).", "The learned potential PET-OMat, screening and relaxations of candidate slabs, 3 runs (at most 112 atoms): from 74 s (1 face) to 5.4 min (13 faces) on 16 vCPUs (AMD EPYC), summing to 8.3 min.", "Our DFT code, r²SCAN relaxation in a fixed cell, 4 runs (cell with vacuum): from 37 s (22 atoms, 45 k-points, 4 steps) to 71 s (44 atoms, 30 k-points, 5 steps) on 16 vCPUs (AMD EPYC), summing to 3.3 min.", "Our DFT code, r²SCAN single point, 8 runs: from 30 s (11 atoms, 960 k-points) to 67 s (44 atoms, 56 k-points, cell with vacuum) on 16 vCPUs, summing to 5.8 min.", "Together these used 4.7 vCPU-hours.", "These runs were for 4 cuts of its faces together."]}}